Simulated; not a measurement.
{"material": "AlN with Ca on 16.7% of the cation sites and Si on 16.7% of the cation sites, as a (0001) film at 0% biaxial strain", "wanted": "its permittivity, stiffness and piezoelectric constants", "series": ["AlN with 8 X on cation sites and 8 Si on cation sites, in a cell of 48 formula units, as a film at 0% strain: the element X changes", "AlN with 8 Ca on cation sites and 8 X on cation sites, in a cell of 48 formula units, as a film at 0% strain: the element X changes", "AlN with n Ca on cation sites and n Si on cation sites, in a cell of 48 formula units, as a film at 0% strain: the number n changes", "AlN with 8 Ca on cation sites and 8 Si on cation sites, in a cell of 48 formula units, as a film: the strain changes"], "method": "Plane-wave PAW DFT in our DFT code, at 0 K, in a neutral periodic cell of 48 formula units, Al32Ca8Si8N48, with a smooth cutoff centred at 570 eV (510 in HSE06). Structures were searched with the learned potential PET-MAD, and relaxed on the forces of r²SCAN+rVV10. The cations are in one fixed quasi-random arrangement. The film is a bulk cell with no surfaces, whose plane is held at this strain from the same composition's stress-free wurtzite phase (positive is tensile). Its height is free. Values in r²SCAN, PBEsol and LDA are each relaxed again in that functional, on its own lattice. Gaps are between the last filled and the first empty level on four k-points that include Γ, after a search for lower electronic states, and HSE06's are on the r²SCAN+rVV10 structures. Optical permittivities and Born charges are by perturbation theory, on k-points that our DFT code refines. The ions' harmonic response, the stiffness and the Berry phases are by finite differences on the k-point (¼, ¼, ¼).", "definitions": "Permittivities are relative and at fixed strain, stiffnesses are at fixed field, and piezoelectric constants are the proper ones. All are those of one domain, with no part from moving walls, hopping defects or a change of phase. Axis 3 is c, from a cation to the anion that it bonds along c, and the tensors are averaged about it. d33f = e33/C33 and e31f = e31 − e33·C13/C33 are a clamped film's, kt² = e33²/(e33² + ε₀·ε33·C33), and the sound speed is the longitudinal one at open circuit. Stiffnesses are the slopes of the stress in the strained state, and C13 is that of σ3. The effective polar frequency is that at which one vibration with all the Born charges' strength would give the ions' part of the permittivity. The shifts are means along axis 3, for a field or a strain along it, and linearity is tested only there. Coordinations are Hoppe's effective ones.", "known_errors": ["Mean errors of r²SCAN+rVV10 against measurements at room temperature, with marks that were set beforehand: undoped wurtzites' stiffness, 5% on 15 values (mark 10%); undoped wurtzites' piezoelectric constants, 17% on 6 values (mark 20%); undoped wurtzites' static permittivity, 8% on 5 values (mark 15%); AlScN's stiffness, 5% on 14 values (mark 10%) and 8% on 6 changes with doping (mark 50%); AlScN's piezoelectric constants e, 10% on 11 values (mark 20%) and 22% on 2 changes with doping (mark 50%); AlScN's piezoelectric constants d, 13% on 7 values (mark 30%); d33 in wurtzite alloys other than AlScN, 57% on 4 values (mark 30%), which misses; their gain in d33, 37% on 6 changes with doping (mark 50%); AlN alloys' coupling, 36% on 7 values (mark 30%) and 65% on 2 changes with doping (mark 50%), which misses; AlN alloys' sound speed, 6% on 5 values (mark 7%) and 20% on 3 changes with doping (mark 50%); AlN alloys' static permittivity, 19% on 8 values (mark 20%); wurtzites' optical permittivity, 12% on 11 values (mark 10%) and 37% on 5 changes with doping (mark 50%), which misses.", "For AlN and its alloys alone, the sizes were off by these amounts: static permittivity −35 to +15% (9 values); constants e −13 to +24% (14 values); constants d −22 to +28% (9 values); coupling −4 to +94% (7 values); stiffness −16 to +14% (19 values); optical permittivity −6 to −3% (3 values).", "Most alloys' measured values are films' or resonators', and laboratories differ by up to about half, so that error may not all be the method's. Strained films, GaN's piezoelectric constants and hosts other than AlN, GaN and ZnO weren't checked against measurements.", "Against denser k-meshes, in three alloys, the semilocal permittivities, stiffnesses and e33 moved by 0.2% at most, and the shears' e by under 2%.", "In 8 polar cells VASP, along our DFT code's patterns of shifts, differed on average by 12.6% in the ions' part of ε33, 1.2% in e33 and 0.3% in C33.", "In 12 nitride alloys, the standard deviation between two or three quasi-random arrangements was 0 to 8% in e33, 1 to 12% in d33f and 0 to 5% in ε33."], "phases": {"wurtzite": {"static_permittivity_33": {"r²SCAN+rVV10": 10.88, "r²SCAN": 11.26, "PBEsol": 11.5, "LDA": 11.08}, "static_permittivity_11": {"r²SCAN+rVV10": 9.11, "r²SCAN": 9.14, "PBEsol": 9.7, "LDA": 9.47}, "optical_permittivity_33": {"r²SCAN+rVV10": 4.61, "r²SCAN": 4.58, "PBEsol": 5.04, "LDA": 4.95}, "optical_permittivity_11": {"r²SCAN+rVV10": 4.49, "r²SCAN": 4.47, "PBEsol": 4.9, "LDA": 4.82}, "e33_C_per_m2": {"r²SCAN+rVV10": 1.04, "r²SCAN": 0.86, "PBEsol": 1.19, "LDA": 1.33}, "e31_C_per_m2": {"r²SCAN+rVV10": -0.58, "r²SCAN": -0.58, "PBEsol": -0.6, "LDA": -0.63}, "e15_C_per_m2": {"r²SCAN+rVV10": -0.36, "r²SCAN": -0.34, "PBEsol": -0.38, "LDA": -0.41}, "d33f_pm_per_V": {"r²SCAN+rVV10": 3.5, "r²SCAN": 2.95, "PBEsol": 4.31, "LDA": 4.54}, "e31f_C_per_m2": {"r²SCAN+rVV10": -0.93, "r²SCAN": -0.87, "PBEsol": -1.04, "LDA": -1.12}, "thickness_coupling_kt2_percent": {"r²SCAN+rVV10": 3.6, "r²SCAN": 2.5, "PBEsol": 4.8, "LDA": 5.8}, "C33_GPa": {"r²SCAN+rVV10": 297, "r²SCAN": 290, "PBEsol": 276, "LDA": 292}, "C11_GPa": {"r²SCAN+rVV10": 314, "r²SCAN": 313, "PBEsol": 294, "LDA": 308}, "C12_GPa": {"r²SCAN+rVV10": 130, "r²SCAN": 127, "PBEsol": 125, "LDA": 133}, "C13_GPa": {"r²SCAN+rVV10": 101, "r²SCAN": 98, "PBEsol": 101, "LDA": 108}, "C44_GPa": {"r²SCAN+rVV10": 93, "r²SCAN": 93, "PBEsol": 85, "LDA": 89}, "sound_speed_along_c_km_per_s": {"r²SCAN+rVV10": 9.75, "r²SCAN": 9.6, "PBEsol": 9.49, "LDA": 9.69}, "gap_eV": {"r²SCAN+rVV10": 2.91, "r²SCAN": 2.92, "PBEsol": 2.36, "LDA": 2.57, "HSE06": 3.67}, "lattice_constants_A": {"r²SCAN+rVV10": [3.181, 5.078], "r²SCAN": [3.185, 5.086], "PBEsol": [3.187, 5.08], "LDA": [3.162, 5.035]}, "what_explains_them_in_r²SCAN+rVV10": {"c_over_a": 1.597, "mean_u": 0.3833, "least_and_most_buckling_of_a_column_A": [0.18, 0.76], "volume_per_cation_site_A3": 22.24, "density_g_per_cm3": 3.237, "by_element": {"Al": {"coordination": 3.8, "bond_A": 1.893, "bader_charge_e": 2.49, "born_charge_11_33_e": [2.59, 2.7], "shift_against_N_pm_per_MV_per_cm": 0.29, "shift_against_N_pm_per_percent_of_strain": 0.62}, "Ca": {"coordination": 4.0, "bond_A": 2.254, "bader_charge_e": 1.43, "born_charge_11_33_e": [2.19, 2.21], "shift_against_N_pm_per_MV_per_cm": 0.33, "shift_against_N_pm_per_percent_of_strain": 2.0}, "Si": {"coordination": 3.8, "bond_A": 1.772, "bader_charge_e": 3.12, "born_charge_11_33_e": [3.1, 3.16], "shift_against_N_pm_per_MV_per_cm": 0.21, "shift_against_N_pm_per_percent_of_strain": 0.44}, "N": {"coordination": 3.3, "bond_A": 1.869, "bader_charge_e": -2.42, "born_charge_11_33_e": [-2.61, -2.7]}}, "mean_stress_in_the_plane_GPa": 0.0, "effective_polar_frequency_11_33_per_cm": [593, 526], "ions'_part_of_the_permittivity_33": {"linear": 6.28, "between fields of ±1 MV/cm": 6.28}, "with_the_ions_clamped": {"e33_C_per_m2": -0.46, "C33_GPa": 429}, "ions'_part_of_e33_C_per_m2": {"linear": 1.5, "between strains of ±0.5%": 1.49}}}}, "changes": {"from": "AlN with Ca on 16.7% of the cation sites and Si on 16.7% of the cation sites, stress-free", "the wurtzite phase's static permittivity along c": {"r²SCAN+rVV10": 0.0, "r²SCAN": -0.01, "PBEsol": -0.01, "LDA": 0.0, "methods_agree_on_the_sign": "too close to tell"}, "the wurtzite phase's e33, in C/m²": {"r²SCAN+rVV10": 0.0, "r²SCAN": 0.01, "PBEsol": 0.0, "LDA": 0.01, "methods_agree_on_the_sign": "too close to tell"}, "the wurtzite phase's d33 with its plane clamped, in pm/V": {"r²SCAN+rVV10": -0.01, "r²SCAN": 0.02, "PBEsol": 0.01, "LDA": 0.0, "methods_agree_on_the_sign": "too close to tell"}, "the wurtzite phase's thickness coupling kt², in %": {"r²SCAN+rVV10": -0.1, "r²SCAN": 0.1, "PBEsol": 0.0, "LDA": 0.0, "methods_agree_on_the_sign": "too close to tell"}, "the wurtzite phase's C33, in GPa": {"r²SCAN+rVV10": 0, "r²SCAN": 1, "PBEsol": 0, "LDA": 0, "methods_agree_on_the_sign": "too close to tell"}}, "r²SCAN+rVV10_structure_of_the_wurtzite_phase": {"cell_A": [[9.542, 0.0, 0.0], [0.0, 11.018, 0.0], [0.0, 0.0, 10.156]], "fractional_positions": {"Al": "0.9970 0.9991 0.9995; 0.1738 0.2460 0.0022; 0.0029 0.1568 0.2480; 0.9983 0.9981 0.4995; 0.1653 0.2569 0.5023; 0.9997 0.1690 0.7484; 0.1627 0.4198 0.7378; 0.9867 0.6668 0.2526; 0.1626 0.9123 0.2494; 0.0004 0.5010 0.5060; 0.9980 0.6641 0.7471; 0.1519 0.9061 0.7499; 0.3335 0.1592 0.2519; 0.4996 0.4213 0.2479; 0.5019 0.2575 0.4935; 0.3289 0.5030 0.0189; 0.4995 0.7304 0.0034; 0.5098 0.9171 0.2589; 0.5147 0.7506 0.4952; 0.5156 0.9020 0.7492; 0.8413 0.2583 0.9948; 0.6700 0.1683 0.2550; 0.6691 0.0037 0.5020; 0.8374 0.2477 0.4987; 0.6701 0.1775 0.7418; 0.8411 0.4175 0.7445; 0.6700 0.4947 0.0080; 0.8272 0.9178 0.2625; 0.6694 0.4995 0.4975; 0.8312 0.7534 0.5091; 0.6746 0.6619 0.7444; 0.8370 0.9279 0.7442", "Ca": "0.1587 0.4057 0.2429; 0.3335 0.9867 0.9848; 0.3312 0.9941 0.4966; 0.3383 0.1599 0.7395; 0.5085 0.4232 0.7632; 0.3366 0.6926 0.7518; 0.6563 0.0187 0.9900; 0.8218 0.7594 0.9825", "Si": "0.0006 0.4987 0.9996; 0.1635 0.7361 0.0065; 0.1462 0.7481 0.4962; 0.5018 0.2645 0.0132; 0.3340 0.6644 0.2546; 0.3248 0.4983 0.5049; 0.8324 0.4190 0.2489; 0.6702 0.6654 0.2603", "N": "0.9937 0.9910 0.1907; 0.1668 0.2152 0.1805; 0.0023 0.1652 0.4356; 0.1685 0.4273 0.4584; 0.0069 0.0066 0.6841; 0.1440 0.2624 0.6848; 0.0072 0.1690 0.9396; 0.1585 0.4196 0.9627; 0.9647 0.5098 0.1743; 0.1685 0.7376 0.1897; 0.9985 0.6629 0.4396; 0.1366 0.8899 0.4292; 0.9994 0.5031 0.6913; 0.1332 0.7546 0.6628; 0.0268 0.6452 0.9405; 0.1343 0.8784 0.9431; 0.3362 0.9877 0.2219; 0.5061 0.2515 0.1932; 0.3316 0.1948 0.4336; 0.4900 0.4331 0.4399; 0.3316 0.9547 0.7243; 0.5236 0.2491 0.6664; 0.3543 0.1963 0.9583; 0.4956 0.4195 0.9942; 0.3472 0.5187 0.2032; 0.5042 0.7348 0.2059; 0.3171 0.6665 0.4356; 0.5285 0.9043 0.4367; 0.3164 0.5018 0.6713; 0.5375 0.7507 0.6685; 0.3199 0.6648 0.9751; 0.5174 0.8742 0.9294; 0.6706 0.0048 0.2116; 0.8365 0.2658 0.1896; 0.6724 0.1730 0.4373; 0.8399 0.4166 0.4238; 0.6682 0.0080 0.6920; 0.8392 0.2534 0.6874; 0.6600 0.2193 0.9338; 0.8487 0.4257 0.9402; 0.6775 0.5049 0.2039; 0.8169 0.7481 0.2140; 0.6725 0.6605 0.4311; 0.8341 0.9170 0.4511; 0.7007 0.5088 0.6727; 0.8377 0.7537 0.7011; 0.6384 0.6360 0.9260; 0.8468 0.9447 0.9190"}}, "run_times": ["one phase's search with PET-MAD, and its r²SCAN+rVV10 relaxations in our DFT code, 2 runs (96 atoms): 177 to 257 s each on 8 vCPUs (AMD EPYC).", "one phase's r²SCAN+rVV10 relaxations in our DFT code as a clamped film, with starts and steps from PET-MAD (96 atoms): 151 s on 8 vCPUs (Intel Xeon).", "r²SCAN+rVV10 relaxations and responses to fields and strains, for 1 phase, in our DFT code (96 atoms): 1,702 s on 16 vCPUs (Intel Xeon).", "the phases relaxed again in r²SCAN, in our DFT code, with steps from PET-MAD (96 atoms): 75 s on 8 vCPUs (Intel Xeon).", "r²SCAN relaxations and responses to fields and strains, for 1 phase, in our DFT code (96 atoms): 721 s on 16 vCPUs (Intel Xeon).", "the phases relaxed again in PBEsol, in our DFT code, with steps from PET-MAD (96 atoms): 58 s on 8 vCPUs (Intel Xeon).", "PBEsol relaxations and responses to fields and strains, for 1 phase, in our DFT code (96 atoms): 291 s on 16 vCPUs (AMD EPYC).", "the phases relaxed again in LDA, in our DFT code, with steps from PET-MAD (96 atoms): 113 s on 8 vCPUs (Intel Xeon).", "LDA relaxations and responses to fields and strains, for 1 phase, in our DFT code (96 atoms): 554 s on 16 vCPUs (Intel Xeon).", "HSE06 single points in our DFT code, with a search for lower electronic states (96 atoms): 10 s on one H100."]}